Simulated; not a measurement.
{"series": "Guests making the same hops into vacancies of amorphous Ti₄₂Si₈N₅₀: hop 2, between sites of Ti", "what_changes": "the guest", "about": "These values are gathered from the members' own records, and the series may have further members that aren't given here. A pair of members is compared in the methods that have both. The methods disagree on it if two put it in opposite orders, each by more than any stated margin, and it's otherwise too close to tell if one is within that margin. Signs are counted likewise. A percentage is null where the mean size is within the margin. Agreement between methods doesn't show that they're right.", "quantities": [{"quantity": "the energy of putting the guest on that site, against both elements, in eV", "methods_and_checks": ["Plane-wave PAW DFT, on paths that a learned potential proposed, in cells of 100 to 120 atoms that learned potentials quenched. The other methods are single points on them, and PBEsol's and RPBE's are scaled to their own volumes. This sort of host hasn't been checked. In metallic glasses, changes between guests in the main method's mean activation over the host's own atom missed those in measured activation energies of diffusion by 105% of their size. Sites differ, and one guest's barriers in one host scatter by a median 60% of their mean."], "members": [{"member": "Li", "r²SCAN": 0.65, "PBEsol": 0.98, "RPBE": 0.58}, {"member": "Be", "r²SCAN": 0.2, "PBEsol": 0.48, "RPBE": 0.25}, {"member": "B", "r²SCAN": 0.9, "PBEsol": 0.97, "RPBE": 0.83}, {"member": "Na", "r²SCAN": 2.41, "PBEsol": 2.87, "RPBE": 2.53}, {"member": "Mg", "r²SCAN": 1.36, "PBEsol": 1.67, "RPBE": 1.38}, {"member": "Al", "r²SCAN": 0.53, "PBEsol": 0.88, "RPBE": 0.65}, {"member": "Si", "r²SCAN": 1.03, "PBEsol": 1.06, "RPBE": 1.08}, {"member": "P", "r²SCAN": 2.22, "PBEsol": 2.1, "RPBE": 2.29}, {"member": "K", "r²SCAN": 4.32, "PBEsol": 4.43, "RPBE": 4.59}, {"member": "V", "r²SCAN": 0.87, "PBEsol": 0.82}, {"member": "Cr"}, {"member": "Mn"}, {"member": "Fe"}, {"member": "Co"}, {"member": "Ni"}, {"member": "Cu", "r²SCAN": 2.15, "PBEsol": 2.29, "RPBE": 2.14}, {"member": "Zn", "PBEsol": 2.91, "RPBE": 2.7}, {"member": "Ga", "r²SCAN": 2.79, "PBEsol": 2.95, "RPBE": 2.82}, {"member": "Ge", "r²SCAN": 4.06, "PBEsol": 3.95, "RPBE": 3.92}, {"member": "Y", "r²SCAN": 1.51, "PBEsol": 1.53}, {"member": "Zr", "r²SCAN": 0.76, "PBEsol": 0.74, "RPBE": 0.71}, {"member": "Nb", "r²SCAN": 1.57, "PBEsol": 1.49, "RPBE": 1.45}, {"member": "Mo", "PBEsol": 2.43, "RPBE": 2.42}, {"member": "Ru", "r²SCAN": 2.5, "PBEsol": 2.55, "RPBE": 2.49}, {"member": "Rh", "r²SCAN": 1.76, "PBEsol": 2.02, "RPBE": 1.74}, {"member": "Pd", "r²SCAN": 2.3, "PBEsol": 2.4, "RPBE": 2.32}, {"member": "Ag", "r²SCAN": 3.85, "PBEsol": 3.88, "RPBE": 3.77}, {"member": "In", "r²SCAN": 4.1, "PBEsol": 4.09, "RPBE": 4.15}, {"member": "Sn", "r²SCAN": 4.31, "PBEsol": 4.2, "RPBE": 4.23}, {"member": "Sb", "r²SCAN": 4.94, "PBEsol": 4.67, "RPBE": 4.79}, {"member": "Hf", "r²SCAN": 0.75, "PBEsol": 0.75, "RPBE": 0.75}, {"member": "Ta", "r²SCAN": 1.61, "PBEsol": 1.46, "RPBE": 1.43}, {"member": "W", "r²SCAN": 3.15, "PBEsol": 2.73, "RPBE": 2.77}, {"member": "Re", "r²SCAN": 2.94, "PBEsol": 2.88, "RPBE": 2.87}, {"member": "Pt", "r²SCAN": 2.42, "PBEsol": 2.63, "RPBE": 2.47}, {"member": "Au", "r²SCAN": 3.47, "PBEsol": 3.63, "RPBE": 3.44}, {"member": "Bi", "r²SCAN": 6.05, "PBEsol": 5.73, "RPBE": 5.83}]}, {"quantity": "the guest's binding to the vacancy, positive where they attract, in eV", "methods_and_checks": ["Plane-wave PAW DFT, on paths that a learned potential proposed, in cells of 100 to 120 atoms that learned potentials quenched. The other methods are single points on them, and PBEsol's and RPBE's are scaled to their own volumes. This sort of host hasn't been checked. In metallic glasses, changes between guests in the main method's mean activation over the host's own atom missed those in measured activation energies of diffusion by 105% of their size. Sites differ, and one guest's barriers in one host scatter by a median 60% of their mean."], "members": [{"member": "Li", "note": "Its record lists a doubt.", "r²SCAN": 0.51, "PBEsol": 0.91, "RPBE": 0.49}, {"member": "Be", "r²SCAN": -0.17, "PBEsol": 0.02, "RPBE": -0.11}, {"member": "B", "note": "Its record lists a doubt.", "r²SCAN": -0.08, "PBEsol": 0.1, "RPBE": 0.03}, {"member": "Na", "note": "Beside the vacancy the guest led to an arrangement that is lower for the host's own atom too, and that gain would count as binding."}, {"member": "Mg", "note": "Beside the vacancy the guest led to an arrangement that is lower for the host's own atom too, and that gain would count as binding."}, {"member": "Al", "note": "Beside the vacancy the guest led to an arrangement that is lower for the host's own atom too, and that gain would count as binding."}, {"member": "Si", "r²SCAN": 0.55, "PBEsol": 0.67, "RPBE": 0.53}, {"member": "P", "r²SCAN": 0.47, "PBEsol": 0.68, "RPBE": 0.53}, {"member": "K", "note": "The guest's places with and without the vacancy are 2.7 Å apart, so the difference between two sites would count as binding."}, {"member": "V", "PBEsol": 0.26, "RPBE": 0.21}, {"member": "Cr"}, {"member": "Mn"}, {"member": "Fe"}, {"member": "Co"}, {"member": "Ni"}, {"member": "Cu", "note": "Its record lists a doubt.", "r²SCAN": 0.52, "PBEsol": 0.9, "RPBE": 0.58}, {"member": "Zn", "PBEsol": 0.95, "RPBE": 0.83}, {"member": "Ga", "note": "The pair falls from its start with hardly any barrier, so that is no resting place."}, {"member": "Ge", "note": "Its record lists a doubt.", "r²SCAN": 0.64, "PBEsol": 0.78, "RPBE": 0.64}, {"member": "Y", "note": "Beside the vacancy the guest led to an arrangement that is lower for the host's own atom too, and that gain would count as binding."}, {"member": "Zr", "r²SCAN": -0.07, "PBEsol": -0.04, "RPBE": 0.01}, {"member": "Nb", "PBEsol": 0.08, "RPBE": 0.03}, {"member": "Mo", "PBEsol": 0.85, "RPBE": 0.84}, {"member": "Ru", "note": "Its record lists a doubt.", "r²SCAN": 0.57, "PBEsol": 0.83, "RPBE": 0.78}, {"member": "Rh", "note": "The pair falls from its start with hardly any barrier, so that is no resting place."}, {"member": "Pd", "note": "The guest's places with and without the vacancy are 1.2 Å apart, so the difference between two sites might count as binding."}, {"member": "Ag", "note": "The guest's places with and without the vacancy are 1.4 Å apart, so the difference between two sites might count as binding."}, {"member": "In", "note": "Its record lists a doubt.", "r²SCAN": 0.61, "PBEsol": 0.54, "RPBE": 0.72}, {"member": "Sn", "note": "Its record lists a doubt.", "r²SCAN": 0.43, "PBEsol": 0.33, "RPBE": 0.48}, {"member": "Sb", "note": "The guest's places with and without the vacancy are 1.0 Å apart, so the difference between two sites might count as binding."}, {"member": "Hf", "r²SCAN": 0.07, "PBEsol": 0.06, "RPBE": 0.11}, {"member": "Ta", "r²SCAN": 0.13, "PBEsol": 0.1}, {"member": "W", "note": "Beside the vacancy the guest led to an arrangement that is lower for the host's own atom too, and that gain would count as binding."}, {"member": "Re", "r²SCAN": 0.79}, {"member": "Pt", "note": "The guest's places with and without the vacancy are 1.3 Å apart, so the difference between two sites might count as binding."}, {"member": "Au", "note": "The guest's places with and without the vacancy are 1.2 Å apart, so the difference between two sites might count as binding."}, {"member": "Bi", "note": "The guest's places with and without the vacancy are 1.1 Å apart, so the difference between two sites might count as binding."}]}, {"quantity": "the hop's barrier, in eV", "methods_and_checks": ["Plane-wave PAW DFT, on paths that a learned potential proposed, in cells of 100 to 120 atoms that learned potentials quenched. The other methods are single points on them, and PBEsol's and RPBE's are scaled to their own volumes. This sort of host hasn't been checked. In metallic glasses, changes between guests in the main method's mean activation over the host's own atom missed those in measured activation energies of diffusion by 105% of their size. Sites differ, and one guest's barriers in one host scatter by a median 60% of their mean."], "members": [{"member": "Li", "note": "Its record lists a doubt.", "r²SCAN": 0.26, "PBEsol": 0.39, "RPBE": 0.2}, {"member": "Be", "note": "From both sites the guest relaxed to within 1 Å of one place, so it makes no hop between them."}, {"member": "B", "note": "Its record lists a doubt.", "r²SCAN": 0.49, "PBEsol": 0.4, "RPBE": 0.36}, {"member": "Na", "note": "Its record lists a doubt.", "r²SCAN": 0.24, "PBEsol": 0.21, "RPBE": 0.15}, {"member": "Mg", "note": "Its record lists a doubt.", "r²SCAN": 0.61, "PBEsol": 0.63, "RPBE": 0.47}, {"member": "Al", "r²SCAN": 1.44, "PBEsol": 1.3, "RPBE": 1.22}, {"member": "Si", "r²SCAN": 2.14, "PBEsol": 2.01, "RPBE": 1.78}, {"member": "P", "PBEsol": 1.93, "RPBE": 1.8}, {"member": "K", "note": "From both sites the guest relaxed to within 1 Å of one place, so it makes no hop between them."}, {"member": "Ti", "r²SCAN": 1.17, "PBEsol": 1.16}, {"member": "V", "r²SCAN": 1.48, "PBEsol": 1.81}, {"member": "Cr"}, {"member": "Mn"}, {"member": "Fe"}, {"member": "Co"}, {"member": "Ni"}, {"member": "Cu", "note": "Its record lists a doubt.", "r²SCAN": 0.36, "PBEsol": 0.48, "RPBE": 0.32}, {"member": "Zn", "r²SCAN": 0.09, "PBEsol": 0.14, "RPBE": 0.03}, {"member": "Ga", "note": "The guest hardly rests at its start, as its path rises by under 0.05 eV, on the band or in the single points."}, {"member": "Ge", "note": "Its record lists a doubt.", "r²SCAN": 0.34, "PBEsol": 0.22, "RPBE": 0.27}, {"member": "Y", "note": "Its record lists a doubt.", "PBEsol": 0.21, "RPBE": 0.21}, {"member": "Zr", "r²SCAN": 0.59, "PBEsol": 0.63, "RPBE": 0.56}, {"member": "Nb", "r²SCAN": 1.05, "PBEsol": 1.17, "RPBE": 1.06}, {"member": "Mo", "r²SCAN": 1.67, "PBEsol": 1.74, "RPBE": 1.61}, {"member": "Ru", "note": "Its record lists a doubt.", "r²SCAN": 0.43, "PBEsol": 0.63, "RPBE": 0.41}, {"member": "Rh", "note": "The guest hardly rests at its start, as its path rises by under 0.05 eV, on the band or in the single points."}, {"member": "Pd", "r²SCAN": 0.08, "PBEsol": 0.13, "RPBE": 0.08}, {"member": "Ag", "note": "The guest hardly rests at its start, as its path rises by under 0.05 eV, on the band or in the single points."}, {"member": "In", "note": "Its record lists a doubt.", "r²SCAN": 0.23, "PBEsol": 0.21, "RPBE": 0.16}, {"member": "Sn", "note": "Its record lists a doubt.", "r²SCAN": 0.24, "PBEsol": 0.04, "RPBE": 0.04}, {"member": "Sb", "note": "Its record lists a doubt.", "r²SCAN": 0.55, "PBEsol": 0.28, "RPBE": 0.36}, {"member": "Hf", "r²SCAN": 0.82, "PBEsol": 0.78, "RPBE": 0.74}, {"member": "Ta", "r²SCAN": 1.44, "PBEsol": 1.36, "RPBE": 1.34}, {"member": "W", "r²SCAN": 1.63, "PBEsol": 1.83, "RPBE": 1.56}, {"member": "Re", "r²SCAN": 1.46, "PBEsol": 1.62, "RPBE": 1.31}, {"member": "Pt", "r²SCAN": 0.46, "PBEsol": 0.34}, {"member": "Au", "r²SCAN": 0.21, "PBEsol": 0.27, "RPBE": 0.21}, {"member": "Bi", "note": "Its record lists a doubt.", "r²SCAN": 0.3, "PBEsol": 0.25}]}, {"quantity": "the energy of forming the vacancy beside the guest and making the hop, over that for the host's own atom, in eV", "methods_and_checks": ["Plane-wave PAW DFT, on paths that a learned potential proposed, in cells of 100 to 120 atoms that learned potentials quenched. The other methods are single points on them, and PBEsol's and RPBE's are scaled to their own volumes. This sort of host hasn't been checked. In metallic glasses, changes between guests in the main method's mean activation over the host's own atom missed those in measured activation energies of diffusion by 105% of their size. Sites differ, and one guest's barriers in one host scatter by a median 60% of their mean."], "members": [{"member": "Li", "note": "Its record lists a doubt.", "r²SCAN": -1.42, "PBEsol": -1.68, "RPBE": -1.31}, {"member": "Be", "note": "From both sites the guest relaxed to within 1 Å of one place, so it makes no hop between them."}, {"member": "B", "note": "Its record lists a doubt.", "r²SCAN": -0.61, "PBEsol": -0.86, "RPBE": -0.69}, {"member": "Na", "note": "Beside the vacancy the guest led to an arrangement that is lower for the host's own atom too, and that gain would count as binding."}, {"member": "Mg", "note": "Beside the vacancy the guest led to an arrangement that is lower for the host's own atom too, and that gain would count as binding."}, {"member": "Al", "note": "Beside the vacancy the guest led to an arrangement that is lower for the host's own atom too, and that gain would count as binding."}, {"member": "Si", "r²SCAN": 0.41, "RPBE": 0.23}, {"member": "P", "PBEsol": 0.1, "RPBE": 0.25}, {"member": "K", "note": "From both sites the guest relaxed to within 1 Å of one place, so it makes no hop between them."}, {"member": "V", "r²SCAN": 0.13, "PBEsol": 0.4, "RPBE": 0.24}, {"member": "Cr"}, {"member": "Mn"}, {"member": "Fe"}, {"member": "Co"}, {"member": "Ni"}, {"member": "Cu", "note": "Its record lists a doubt.", "r²SCAN": -1.34, "PBEsol": -1.58, "RPBE": -1.27}, {"member": "Zn", "PBEsol": -1.97, "RPBE": -1.82}, {"member": "Ga", "note": "The guest hardly rests at its start, as its path rises by under 0.05 eV, on the band or in the single points."}, {"member": "Ge", "note": "Its record lists a doubt.", "PBEsol": -1.71, "RPBE": -1.39}, {"member": "Y", "note": "Beside the vacancy the guest led to an arrangement that is lower for the host's own atom too, and that gain would count as binding."}, {"member": "Zr", "r²SCAN": -0.51, "PBEsol": -0.49, "RPBE": -0.47}, {"member": "Nb", "r²SCAN": -0.01, "PBEsol": -0.06, "RPBE": 0.01}, {"member": "Mo", "PBEsol": -0.27, "RPBE": -0.25}, {"member": "Ru", "note": "Its record lists a doubt.", "r²SCAN": -1.31, "PBEsol": -1.35, "RPBE": -1.38}, {"member": "Rh", "note": "The guest hardly rests at its start, as its path rises by under 0.05 eV, on the band or in the single points."}, {"member": "Pd", "note": "The guest's places with and without the vacancy are 1.2 Å apart, so the difference between two sites might count as binding."}, {"member": "Ag", "note": "The guest hardly rests at its start, as its path rises by under 0.05 eV, on the band or in the single points."}, {"member": "In", "note": "Its record lists a doubt.", "r²SCAN": -1.56, "PBEsol": -1.48, "RPBE": -1.57}, {"member": "Sn", "note": "Its record lists a doubt.", "r²SCAN": -1.36, "PBEsol": -1.44, "RPBE": -1.46}, {"member": "Sb", "note": "The guest's places with and without the vacancy are 1.0 Å apart, so the difference between two sites might count as binding."}, {"member": "Hf", "r²SCAN": -0.43, "PBEsol": -0.43, "RPBE": -0.39}, {"member": "Ta", "r²SCAN": 0.14, "PBEsol": 0.1, "RPBE": 0.2}, {"member": "W", "note": "Beside the vacancy the guest led to an arrangement that is lower for the host's own atom too, and that gain would count as binding."}, {"member": "Re", "r²SCAN": -0.51, "PBEsol": -0.47, "RPBE": -0.63}, {"member": "Pt", "note": "The guest's places with and without the vacancy are 1.3 Å apart, so the difference between two sites might count as binding."}, {"member": "Au", "note": "The guest's places with and without the vacancy are 1.2 Å apart, so the difference between two sites might count as binding."}, {"member": "Bi", "note": "The guest's places with and without the vacancy are 1.1 Å apart, so the difference between two sites might count as binding."}]}]}